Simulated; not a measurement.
{"material": "ZnO with Be on 8.33% of the cation sites, as a (0001) film at -1% biaxial strain", "series": ["ZnO with 4 Be on cation sites, in a cell of 48 formula units, as a film: the strain changes", "ZnO with 4 X on cation sites, in a cell of 48 formula units, as a film at -1% strain: the element X changes", "ZnO with n Be on cation sites, in a cell of 48 formula units, as a film at -1% strain: the number n changes"], "method": "Plane-wave PAW DFT in our DFT code, with static nuclei, in a neutral periodic cell of 48 formula units, Zn44Be4O48. Structures were searched with the learned potential PET-MAD, which also proposed the steps, and relaxed on r²SCAN+rVV10's forces at the k-point (¼, ¼, ¼). Values in r²SCAN, PBEsol and LDA are each relaxed again in that functional, on its own lattice, and HSE06's are single points on the r²SCAN+rVV10 structures. Energies, gaps and charges are taken on four k-points that include Γ, after a search for lower electronic states, which also tries spin in the main method, and in the others if the gap is narrow. A gap is between the last filled and the first empty level there, a defect's included. The smooth cutoff is centred at 570 eV, or 510 eV in HSE06. The film is a bulk cell with no surfaces, whose plane is held at this strain from the same composition's stress-free wurtzite phase (positive is tensile). Its height is free. The cations are in one fixed quasi-random arrangement. Coordinations are Hoppe's effective ones, with their weighted bond lengths. The dopants' and vacancies' sites aren't searched again in the reversed state, so it can differ in energy. Uniform reversal is a climbing elastic band on which the columns of atoms along c are held in step. The atoms are otherwise free. A barrier is its top over the starting state. That top wasn't tested for a second unstable direction, so a lower way may lie beside it. The polarisation is half the charge that a reversal moves along c, by Berry phases. Those phases, and the images' and the reversed state's energies, are at (¼, ¼, ¼). The steepest slope is the field along c at which the band's own path would run downhill throughout. Nothing is relaxed in a field, so it only estimates the intrinsic coercive field. Real films switch by nuclei and moving walls, at lower fields. The free path holds no atoms, and its barrier depends on the cell's size. It was searched with PET-MAD, on which its way between the saddles rests. The other methods have only the saddle that is highest in the main one.", "known_errors": ["The checks against measurements give mean differences, for r²SCAN+rVV10 unless another method is named. Our marks were set beforehand. A value's is in brackets, and changes between compositions or stresses have to be within 50% of their size, with 80% going the right way.", "The polarisation, against the remanent one of AlScN, AlBN, AlYN, AlGdN, GaScN and ZnMgO films: 7% off on 15 values (mark 10%); the changes are 37% off; 6 of 6 go the right way. This met our marks.", "The steepest slope of a uniform reversal's energy against its polarisation, in stress-free cells, against alloy films' coercive fields: 4.0 times as large on 9 values (mark 50%). This missed our marks. In clamped AlScN it's 6 times. Films switch by nuclei and moving walls.", "That slope's relative changes, against those of coercive fields: the changes are 39% off; 12 of 14 go the right way. This met our marks.", "Barriers have no measured values. Other dopants weren't checked, nor the effects of vacancies.", "VASP's r²SCAN+rVV10 differs by 1% on 6 barriers (of 228 meV per formula unit on average).", "In undoped crystals, on 24 barriers (of 409 meV per formula unit on average), the differences from the RPA are 3% for r²SCAN+rVV10, 4% for r²SCAN, 8% for PBEsol, 4% for LDA and 2% for HSE06.", "The free path is searched twice, the second time harder, and the lower sound one is kept. ", "Our DFT code warns that the Berry phases' mesh is coarse, but 2×2×4 k-points changed 7 polarisations by 0.2% at most.", "Another quasi-random arrangement of the dopants changed 12 uniform barriers by 4% on average, and 19 meV per formula unit at most."], "starting_state": {"r²SCAN+rVV10": {"a_A": 3.146, "c_A": 5.174, "c_over_a": 1.644, "mean_u": 0.3745, "least_and_most_buckling_of_a_column_A": [0.61, 0.78], "volume_per_cation_site_A3": 22.18, "by_element": {"Zn": {"coordination": 4.0, "bond_A": 1.958, "bader_charge_e": 1.29}, "Be": {"coordination": 4.0, "bond_A": 1.682, "bader_charge_e": 1.76}, "O": {"coordination": 3.8, "bond_A": 1.915, "bader_charge_e": -1.33}}, "mean_stress_in_the_plane_GPa": -2.4}, "gap_eV": {"r²SCAN+rVV10": 1.46, "HSE06": 2.8}}, "uniform_reversal": {"by the layered hexagonal structure": {"motion": "Each buckled layer flattens, and buckles the other way.", "barrier_meV_per_formula_unit": {"r²SCAN+rVV10": 292.8, "r²SCAN": 281.7, "PBEsol": 278.8, "LDA": 307.4, "HSE06": 303.7}, "polarisation_uC_per_cm2": {"r²SCAN+rVV10": 92.3, "r²SCAN": 91.5, "PBEsol": 92.3, "LDA": 95.1}, "steepest_slope_as_a_field_there_and_back_MV_per_cm": {"r²SCAN+rVV10": [35.4, 36.0], "r²SCAN": [34.4, 35.0], "PBEsol": [34.6, 35.2], "LDA": [38.8, 39.4]}, "reversed_state's_energy_meV_per_formula_unit": {"r²SCAN+rVV10": 0.0, "r²SCAN": 0.0, "PBEsol": 0.0, "LDA": 0.1}, "r²SCAN+rVV10": {"anions'_mean_travel_against_the_cations_A": 1.299, "effective_charge_of_an_anion_over_that_travel_e": -1.97, "images": {"charge_switched_uC_per_cm2": [0.0, 3.8, 14.1, 30.8, 50.3, 71.1, 92.9, 114.7, 135.4, 154.7, 171.3, 181.2, 184.6], "energy_meV_per_formula_unit": [0.0, 8.0, 42.8, 118.8, 208.9, 272.5, 293.3, 271.8, 206.6, 115.8, 39.5, 7.1, 0.0], "largest_force_left_eV_per_A": 0.04}}, "top": {"r²SCAN+rVV10": {"a_A": 3.146, "c_A": 5.056, "c_over_a": 1.607, "mean_u": 0.5006, "least_and_most_buckling_of_a_column_A": [-0.01, 0.0], "volume_per_cation_site_A3": 21.68, "by_element": {"Zn": {"coordination": 3.3, "bond_A": 1.88, "bader_charge_e": 1.3}, "Be": {"coordination": 3.0, "bond_A": 1.527, "bader_charge_e": 1.75}, "O": {"coordination": 2.9, "bond_A": 1.804, "bader_charge_e": -1.34}}, "mean_stress_in_the_plane_GPa": -19.5}, "gap_eV": {"r²SCAN+rVV10": 1.58, "HSE06": 2.99}}}}, "lowest_free_path_found": {"search": "PET-MAD relaxed 10 paths, towards 1 reversed state. The one that was kept, by its r²SCAN+rVV10 top, began as the route by the layered hexagonal structure, taken by single columns. It has 21 high summits in PET-MAD, of which r²SCAN+rVV10 refined 1.", "barrier_meV_per_formula_unit": {"r²SCAN+rVV10": 67.7, "r²SCAN": 61.3, "PBEsol": 59.7, "LDA": 68.0, "HSE06": 55.2}, "r²SCAN+rVV10": {"barrier_eV_per_cell": 3.25, "barrier_over_the_lowest_uniform_one": 0.23, "columns_at_the_top": {"under a fifth of the way": 10, "on their way": 1, "over four fifths of the way": 13}}, "top": {"r²SCAN+rVV10": {"a_A": 3.146, "c_A": 5.281, "c_over_a": 1.678, "mean_u": 0.5188, "least_and_most_buckling_of_a_column_A": [-0.8, 0.82], "volume_per_cation_site_A3": 22.64, "by_element": {"Zn": {"coordination": 3.9, "bond_A": 1.951, "bader_charge_e": 1.29}, "Be": {"coordination": 4.0, "bond_A": 1.673, "bader_charge_e": 1.76}, "O": {"coordination": 3.7, "bond_A": 1.906, "bader_charge_e": -1.33}}, "mean_stress_in_the_plane_GPa": -3.6}, "gap_eV": {"r²SCAN+rVV10": 1.42, "HSE06": 2.78}}}, "changes": {"from": "ZnO with Be on 8.33% of the cation sites, as a (0001) film at 0% biaxial strain", "the barrier to uniform reversal by the layered hexagonal structure, in meV per formula unit": {"r²SCAN+rVV10": 46.6, "r²SCAN": 42.1, "PBEsol": 38.5, "LDA": 43.6, "HSE06": 39.6, "methods_agree_on_the_sign": "yes"}, "the barrier on the lowest free path found, in meV per formula unit": {"r²SCAN+rVV10": 3.8, "r²SCAN": 3.2, "PBEsol": 3.1, "LDA": 3.7, "HSE06": 2.0, "methods_agree_on_the_sign": "too close to tell"}, "the polarisation that reverses by the layered hexagonal structure, in μC/cm²": {"r²SCAN+rVV10": 4.4, "r²SCAN": 4.2, "PBEsol": 4.2, "LDA": 4.4, "methods_agree_on_the_sign": "yes"}}, "r²SCAN+rVV10_structure_at_the_top_by_the_layered_hexagonal_structure": {"cell_A": [[9.439, 0.0, 0.0], [0.0, 10.9, 0.0], [0.0, 0.0, 10.113]], "fractional_positions": {"Zn": "0.9995 0.9967 0.9679; 0.1597 0.2492 0.9624; 0.9915 0.1681 0.2308; 0.1643 0.4119 0.2106; 0.0098 0.9954 0.4681; 0.1784 0.2496 0.4688; 0.0019 0.1643 0.7071; 0.1817 0.4201 0.7092; 0.0078 0.5045 0.9734; 0.1633 0.7482 0.9724; 0.9930 0.6712 0.2348; 0.1653 0.9187 0.2148; 0.0130 0.4999 0.4658; 0.1806 0.7520 0.4650; 0.0031 0.6705 0.7209; 0.1805 0.9171 0.7141; 0.3358 0.0007 0.9693; 0.5032 0.2482 0.9838; 0.3350 0.1593 0.2187; 0.4971 0.4265 0.2231; 0.4862 0.2548 0.4547; 0.3438 0.1757 0.7221; 0.3414 0.4924 0.9671; 0.4946 0.7497 0.9501; 0.3429 0.6681 0.2152; 0.5018 0.9048 0.2140; 0.4882 0.7529 0.4876; 0.3337 0.6484 0.7157; 0.5024 0.9205 0.7265; 0.6725 0.0032 0.9714; 0.8340 0.2542 0.9495; 0.6704 0.1679 0.2191; 0.8220 0.4280 0.2256; 0.6532 0.0018 0.4650; 0.8328 0.2552 0.4742; 0.6610 0.1780 0.7031; 0.8305 0.4253 0.7050; 0.6690 0.4992 0.9714; 0.8237 0.7445 0.9752; 0.8271 0.9043 0.2365; 0.6475 0.5001 0.4713; 0.8290 0.7462 0.4787; 0.6615 0.6574 0.7180; 0.8311 0.9160 0.7130", "Be": "0.3349 0.9980 0.4677; 0.5029 0.4151 0.7223; 0.3325 0.4988 0.4615; 0.6639 0.6665 0.2243", "O": "0.9950 0.9957 0.2358; 0.1683 0.2467 0.2430; 0.9992 0.1694 0.4535; 0.1958 0.4256 0.4837; 0.0036 0.9953 0.7009; 0.1697 0.2486 0.6886; 0.9967 0.1634 0.9849; 0.1662 0.4153 0.9373; 0.0003 0.4970 0.2441; 0.1734 0.7509 0.2429; 0.0020 0.6740 0.4476; 0.1949 0.9269 0.4829; 0.0069 0.5028 0.6956; 0.1742 0.7464 0.6951; 0.9971 0.6688 0.0088; 0.1657 0.9134 0.9465; 0.3357 0.9929 0.1827; 0.5007 0.2520 0.2359; 0.3364 0.1382 0.4630; 0.4702 0.4277 0.4357; 0.3404 0.0101 0.7551; 0.4983 0.2776 0.7030; 0.3309 0.1729 0.9785; 0.5102 0.4132 0.0092; 0.3229 0.5029 0.1824; 0.5233 0.7349 0.2281; 0.3357 0.6386 0.4754; 0.4721 0.9226 0.4568; 0.3652 0.4831 0.7490; 0.4915 0.7533 0.7098; 0.3287 0.6639 0.9568; 0.5082 0.9141 0.9840; 0.6626 0.0019 0.2427; 0.8292 0.2611 0.1938; 0.6606 0.1753 0.4863; 0.8288 0.4258 0.4775; 0.6668 0.0051 0.6944; 0.8388 0.2538 0.7304; 0.6643 0.1666 0.9367; 0.8398 0.4239 0.9537; 0.6628 0.5270 0.2340; 0.8045 0.7343 0.2136; 0.6604 0.6684 0.5091; 0.8305 0.9167 0.4601; 0.6425 0.4830 0.7084; 0.8331 0.7483 0.7407; 0.6594 0.6623 0.9332; 0.8335 0.9132 0.9900"}}, "run_times": ["one route's r²SCAN+rVV10 relaxations and elastic bands in our DFT code, with starts and steps from PET-MAD (96 atoms): 784 s on 8 vCPUs (AMD EPYC 9755).", "a search for paths with PET-MAD, and its r²SCAN+rVV10 saddles in our DFT code, 2 runs (96 atoms): 2,579 to 3,638 s each on 16 vCPUs (AMD EPYC 9755, Intel Xeon 6975P-C).", "r²SCAN+rVV10 single points in our DFT code, with a search for lower electronic states and Bader charges (96 atoms): 390 s on 8 vCPUs (AMD EPYC 9755).", "the phases, bands and saddle relaxed again in r²SCAN, in our DFT code, with steps from PET-MAD (96 atoms): 701 s on 8 vCPUs (AMD EPYC 9755).", "r²SCAN single points in our DFT code, with a search for lower electronic states (96 atoms): 142 s on 8 vCPUs (AMD EPYC 9755).", "the phases, bands and saddle relaxed again in PBEsol, in our DFT code, with steps from PET-MAD (96 atoms): 515 s on 8 vCPUs (AMD EPYC 9755).", "PBEsol single points in our DFT code, with a search for lower electronic states (96 atoms): 66 s on 8 vCPUs (AMD EPYC 9755).", "the phases, bands and saddle relaxed again in LDA, in our DFT code, with steps from PET-MAD (96 atoms): 601 s on 8 vCPUs (AMD EPYC 9755).", "LDA single points in our DFT code, with a search for lower electronic states (96 atoms): 97 s on 8 vCPUs (AMD EPYC 9755).", "HSE06 single points in our DFT code, with a search for lower electronic states (96 atoms): 27 s on one H100.", "r²SCAN+rVV10 single points in our DFT code, with a search for lower electronic states and Berry phases (96 atoms): 312 s on 8 vCPUs (AMD EPYC 9755).", "r²SCAN single points in our DFT code, with a search for lower electronic states and Berry phases (96 atoms): 229 s on 8 vCPUs (AMD EPYC 9755).", "PBEsol single points in our DFT code, with a search for lower electronic states and Berry phases (96 atoms): 168 s on 8 vCPUs (AMD EPYC 9755).", "LDA single points in our DFT code, with a search for lower electronic states and Berry phases (96 atoms): 116 s on 8 vCPUs (AMD EPYC 9755)."]}